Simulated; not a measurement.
{"formula": "YMg4Zn2", "space_group": "Cmmm", "property": "optical response and colour of a metal", "method": {"name": "r²SCAN", "program": "dft", "known_error": "In our tests on 21 metals, its reflectance near 633 nm missed the measured one by 4 percentage points in the median, but by 19 to 28 in copper, TiN and AuAl₂, and in an earlier test by 38 in VN."}, "notes": ["The spectrum is that of independent particles, without local fields or spin–orbit coupling. The free electrons' damping isn't calculated, but taken as 0.1 eV. The transitions between bands are smeared by 0.1 eV, and their lifetimes, which would smooth peaks and dips, are left out.", "A reflectance is a flat surface's at normal incidence, and the colour is that of its mirror reflection in daylight. They and ε are means over polarisations. The film is free-standing and has that mean ε, and the sunlight is AM1.5G. The sphere is far smaller than the wavelength, and a value for a range is a mean over photon energy.", "The lowest plasmon is taken as the first energy at which ε₁ rises through zero with an ε₂ under 2, or under 5 if that zero is sharp. The strongest peak of energy loss can lie far higher. Over 8 eV ε₁ often grazes zero, so the plasmon can be many eV wide, and another zero could have counted. Its energy hasn't been tested against measurement."], "caution": "The crystal's structure or ground state is in some doubt; see the notes after the results.", "structure": {"cell": {"a": 4.647, "b": 17.327, "c": 3.682}, "sites": [["Y", "2a", 0, 0, 0], ["Mg", "4i", 0, 0.3132, 0], ["Mg", "4j", 0, 0.1646, 0.5], ["Zn", "4j", 0, 0.4303, 0.5]], "relaxed_in": "r²SCAN", "starting_structure": "a calculated one from the Alexandria database"}, "values": {"unscreened_plasma_energy_of_free_electrons_eV": 5.36, "least_unscreened_plasma_energy_over_polarisations_eV": 4.75, "polarisation_of_plasmon_and_onset": "along c", "lowest_plasmon_eV": 11.81, "interband_onset_eV": null, "reflectance_percent": {"450 nm": 74, "550 nm": 69, "633 nm": 67, "650 nm": 67}, "permittivity_at_633_nm": {"ε1": -11, "ε2": 26}, "interband_ε2": {"0.5 eV": 58, "0.75 eV": 39, "1 eV": 32, "1.25 eV": 34, "1.5 eV": 33, "2 eV": 25, "3 eV": 9.4, "5 eV": 2.8}, "plasmonic_quality_−ε1/ε2_at_633_nm": 0.43, "colour_CIELAB": {"L*": 87, "a*": -1, "b*": -4, "C*": 4}, "sunlight_absorbed_by_an_opaque_piece_percent": 29, "daylight_through_a_10_nm_film_percent": 16, "width_of_hyperbolic_range_eV": 0.0, "absorption_of_a_small_sphere_in_water_um2_per_um3": {"400 to 700 nm": 11, "700 to 1350 nm": 4.0}, "mean_interband_ε2_from_800_to_2500_nm": 36}, "ground_state": {"method": "r²SCAN", "program": "dft", "energy_above_hull_meV_per_atom": 30, "magnetic_order": "none"}, "notes_on_the_results": {"notes": ["The free electrons' plasma energy is 5.36 eV (5.2 along a, 4.8 along b and 6.0 along c). The plasmon is given for light polarised along c, where the crystal conducts best. With the transitions between bands, the lowest plasmon lies at 11.81 eV, where that polarisation's ε₁ rises through zero and ε₂, with the free electrons' part, is 0.25.", "For light polarised along c, the ε₂ of the transitions between bands is already over 1 at 0.3 eV, the lowest energy that is looked at, so no onset is given. A clear window, in which it stays under 1 just above the plasmon, is looked for only where the plasmon lies under 5 eV.", "At 633 nm, depending on the polarisation, it reflects 70% along a, 66% along b and 65% along c, a contrast of 5 points.", "The absorption of a small sphere of it in water has no strong, clear peak between 0.5 and 5 eV, but rises to 186 μm² per μm³ by 5 eV. The sphere's plasmon needs ε₁ near −3.5 and a small ε₂.", "From 1.27 eV to 1.39 eV, ε₁ is negative for one polarisation and positive for another. But to count as hyperbolic it has to be larger in size than ε₂ in both, and no such range is 0.05 eV wide. Within that stretch it comes nearest at 1.32 eV, where ε is −6.2 + 40i along a, 0.74 + 35i along b and −19 + 29i along c.", "The remaining notes are on the crystal's structure and ground state.", "The crystal's relaxation moved far from the starting structure."]}, "run_times": {"this_property": ["r²SCAN single point with independent-particle optics (7 atoms, 432 k-points, 216-point k-mesh for the optics, 88 bands, k·p interpolation between the k-points): 63 s on 4 vCPUs (AMD EPYC)."]}}